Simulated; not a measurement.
{"formula": "Ag3TiF8", "space_group": "C222", "property": "electric field gradients and quadrupole couplings", "method": {"name": "r²SCAN", "program": "dft", "known_error": "In our tests on 74 crystals, none a known magnet or with a U, 83 quadrupole couplings lay typically 10% from the measured ones, but small ones can be far off, and in four salts with nearly degenerate d orbitals Fe's Mössbauer splittings were mostly 1.6 to 3 times too large."}, "notes": ["The gradients are for atoms at rest. Vzz is the tensor's principal value of largest size. A coupling is the size of eQVzz/h, for the isotope's tabulated quadrupole moment Q (Stone, IAEA, INDC(NDS)-0833, 2021). A site's number counts its element's sites in the structure's order.", "The gradients are those of the magnetic state, whose order, uneven filling of the orbitals or slight distortion can give a site a gradient or an asymmetry that the structure's symmetry forbids. Where it makes a site's atoms differ, the largest is given. An NQR line leaves out the hyperfine field of that order, which would split it.", "The remaining notes are on the crystal's structure and ground state.", "Without a U, r²SCAN can turn an insulating oxide or halide with moments into a metal.", "r²SCAN can give a metal moments that are too large, or that the real one lacks, and can choose the wrong order."], "caution": "Some of these results are doubtful; see the notes after them.", "values": {"sites": {"Ag1": {"Vzz_1e21_V_per_m2": -1.28, "asymmetry": 0.92}, "Ag2": {"Vzz_1e21_V_per_m2": 2.6, "asymmetry": 0.12}, "Ti": {"Vzz_1e21_V_per_m2": 3.45, "asymmetry": 0.45, "Vzz_axis": "along b (towards a neighbouring F)", "isotope": "49Ti", "quadrupole_coupling_size_MHz": 20.6, "highest_NQR_line_MHz": 4.33}, "F1": {"Vzz_1e21_V_per_m2": -10.9, "asymmetry": 0.4}, "F2": {"Vzz_1e21_V_per_m2": -5.13, "asymmetry": 0.47}, "F3": {"Vzz_1e21_V_per_m2": 3.6, "asymmetry": 0.1}}}, "structure": {"cell": {"a": 5.474, "b": 11.007, "c": 6.851}, "sites": [["Ag", "2a", 0, 0, 0], ["Ag", "4k", 0.25, 0.25, 0.7582], ["Ti", "2d", 0, 0, 0.5], ["F", "4g", 0, 0.1952, 0], ["F", "4h", 0, 0.1745, 0.5], ["F", "8l", 0.235, 0.0158, 0.6943]], "relaxed_in": "r²SCAN", "starting_structure": "a calculated one from the Alexandria database"}, "ground_state": {"method": "r²SCAN", "program": "dft", "energy_above_hull_meV_per_atom": 73, "magnetic_order": "ferromagnetic", "kind_of_order_is_decided_in_this_method": false}, "notes_on_the_results": {"notes": ["At Ag1, Ag2, F1, F2 and F3, a coarser mesh of k-points may change the gradient by up to a quarter, or by 0.04 × 10²¹ V/m² where it is small.", "Where the asymmetry is near 1, Vzz's sign and axis say little.", "The remaining notes are on the crystal's structure and ground state.", "The magnetic order is undecided, since the lowest states are too close to rank with confidence.", "The ground state's Fermi level lies about 0.4 eV below a gap of about 1.9 eV, with 1 hole between them for every 12 atoms."]}, "run_times": {"this_property": ["r²SCAN single point with electric field gradients, 2 runs (12 atoms, spin-polarised): 39 s (480 k-points) and 67 s (960 k-points) on 16 vCPUs (AMD EPYC)."]}}